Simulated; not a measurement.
{"formula": "Pd2AsTe", "space_group": "P-6m2", "property": "relaxed structure and formation energy", "method": {"name": "r²SCAN", "program": "dft", "known_error": "On compounds other than oxides and halides in our tests, it missed measured formation enthalpies by 0.06 eV per atom and volumes by 1.6% on average. Its competing phases and elements may have used any of our builds. Put on one zero, their energies agreed within 0.13 meV per atom in nine of ten, but about one magnetic run in fifty ended in another state."}, "notes": ["A learned potential took the relaxation's first steps, and DFT finished it. No distortion of lower symmetry was looked for, except any that an order of spins or orbitals brings, so the crystal may be unstable against one.", "The values with spin–orbit coupling rest on a further run, with no atom moved. All the others leave it out.", "The hull is built from a list of measured and predicted phases of these elements, in the same method. Most of those were relaxed by a learned potential and then loosely by DFT, which in a few left the potential's cell as it was.", "In our tests the cohesive energies of 22 transition metals missed by 0.4 eV per atom on average, and a compound carries its elements' errors in proportion.", "The states at the Fermi level are averaged over about 0.1 eV."], "values": {"formation_energy_eV_per_atom": -0.293, "energy_above_hull_meV_per_atom": 85, "cohesive_energy_eV_per_atom": 3.63, "band_gap_eV": 0.0, "states_at_fermi_level_per_eV_per_atom": 0.51, "unenhanced_sommerfeld_coefficient_mJ_per_K2_per_mol_of_atoms": 1.21, "density_g_per_cm3": 8.77, "volume_Å3_per_atom": 19.65, "magnetic_order": "none", "formation_energy_with_spin_orbit_eV_per_atom": -0.287, "band_gap_with_spin_orbit_eV": 0.0, "states_at_fermi_level_with_spin_orbit_per_eV_per_atom": 0.51, "dimensions_of_bonding": 3, "is_polar": false, "nearest_neighbours_Å": {"Pd–As": 2.66, "Pd–Te": 2.75}, "neighbours": {"Pd": "3 As at 2.66 Å, 2 Pd at 2.70 and 3.04 Å and 3 Te at 2.75 Å [PdAs₃Te₃ octahedron, angles 85 to 97°]", "As": "6 Pd at 2.66 Å", "Te": "6 Pd at 2.75 Å"}, "lowest_mixture_of_other_formulas": [{"formula": "Pd3Te2", "space_group": "R32", "share_of_atoms": 0.625, "formation_energy_eV_per_atom": -0.398, "structure_is_from": "OQMD"}, {"formula": "PdAs2", "space_group": "Pa-3", "share_of_atoms": 0.375, "formation_energy_eV_per_atom": -0.345, "structure_is_from": "the Materials Project"}], "energy_above_that_mixture_meV_per_atom": 85}, "structure": {"cell": {"a": 3.98, "c": 5.732}, "sites": [["Pd", "2g", 0, 0, 0.2351], ["As", "1c", "1/3", "2/3", 0], ["Te", "1f", "2/3", "1/3", 0.5]], "relaxed_in": "r²SCAN", "before_relaxation": {"source": "a guess, made by putting other elements into another crystal's structure, and relaxing or resizing it with learned potentials", "space_group": "P-6m2", "cell": {"a": 3.871, "c": 6.11}, "sites": [["Pd", "2g", 0, 0, 0.2237], ["As", "1c", "1/3", "2/3", 0], ["Te", "1f", "2/3", "1/3", 0.5]]}}, "notes_on_the_results": {"notes": ["Through its 3 As and 3 Te, Pd shares faces with 2 Pd, edges with 6 Pd, and corners with 12 Pd (Pd–As/Te–Pd 129 to 131°).", "The formation energy is relative to fcc Pd (ferromagnetic in r²SCAN, unlike the real metal; the moments lower that metal by about 10 meV per Pd atom), black As (not its usual form) and trigonal Te.", "Another structure of this formula, one from Alexandria in space group P2_1/c, lies 38 meV per atom below the crystal. That structure has a formation energy of −0.330 eV per atom and 19.7 Å³ per atom, and is listed with 16 atoms in its primitive cell. On its own mesh of k-points, that structure's gap is zero in r²SCAN.", "No lower state came from starting with parallel spins."]}, "run_times": {"relaxation_and_ground_state": ["The learned potential PET-MAD, first guess at the structure, which DFT may not use (4 atoms): 13 s on 4 vCPUs (Intel Xeon).", "r²SCAN single point, 4 runs (4 atoms): from 7 s (486 k-points, light settings) to 18 s (486 k-points, spin-polarised, light settings) on 4 vCPUs (Intel Xeon), summing to 51 s.", "r²SCAN relaxation, 2 runs (4 atoms): 16 s (600 k-points, 5 steps) and 16 s (700 k-points, 3 steps) on 4 vCPUs (Intel Xeon).", "r²SCAN relaxation (4 atoms, 3,468 k-points, 4 steps): 19 s on 16 vCPUs (Intel Xeon).", "r²SCAN single point with band energies (4 atoms, 700 k-points, bands at 251 k-points): 17 s on 4 vCPUs (Intel Xeon).", "r²SCAN single point with density of states (4 atoms, 2,250 k-points): 31 s on 4 vCPUs (Intel Xeon).", "r²SCAN+SOC single point with density of states (4 atoms, 2,250 k-points): 36 s on 16 vCPUs (Intel Xeon).", "Together these used 24 vCPU-minutes."]}}